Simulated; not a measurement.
{"formula": "CsRb3Cd2Pb2", "space_group": "Pm", "property": "refractive index and optical absorption", "method": {"name": "r²SCAN with spin–orbit coupling, by independent particles, with the shift that would give HSE06's gap without the coupling, and without excitons, local fields or phonons", "program": "dft", "known_error": "In our tests it missed 15 measured gaps of compounds of Tl, Pb or Bi by 0.4 eV on average, mostly too low, and eight refractive indices were 4% too high."}, "notes": ["Each transition is smeared by 0.1 eV, which limits how well an onset is placed.", "The remaining notes are on the crystal's structure and ground state.", "Without spin–orbit coupling, the gap in r²SCAN of a compound of Pb, Bi or Po can be far wider than the real one, as it is in PbTe and Bi₂Te₃."], "caution": "Some of these results are doubtful; see the notes after them.", "structure": {"cell": {"a": 7.209, "b": 6.87, "c": 7.459, "beta": 105.98}, "sites": [["Cs", "1a", 0, 0, 0], ["Rb", "1a", 0.3428, 0, 0.6641], ["Rb", "1b", 0.0606, 0.5, 0.3582], ["Rb", "1b", 0.7134, 0.5, 0.6928], ["Cd", "2c", 0.5341, 0.2499, 0.1785], ["Pb", "1a", 0.7776, 0, 0.4476], ["Pb", "1b", 0.2792, 0.5, 0.9189]], "relaxed_in": "r²SCAN", "starting_structure": "a calculated one from the Open Quantum Materials Database"}, "values": {"refractive_index_at_long_wavelengths": 3.5, "electronic_permittivity": 12.3, "refractive_index_at_589_nm": 3.02, "refractive_index_at_589_nm_by_polarisation": {"at 51° from c": 3.51, "along b": 3.21, "at 35° from a": 2.33}, "birefringence_at_long_wavelengths": 0.751, "birefringence_at_589_nm": 1.179, "abbe_number": null, "onset_of_direct_absorption_at_1_per_μm_eV": 0.72, "onset_above_band_gap_eV": 0.36, "onset_of_direct_absorption_at_10_per_μm_eV": 1.26, "direct_absorption_at_589_nm_per_μm": 61, "efficiency_of_an_ideal_solar_cell_0.5_μm_thick_by_direct_absorption_percent": 6.5}, "ground_state": {"method": "r²SCAN", "program": "dft", "energy_above_hull_meV_per_atom": 2, "magnetic_order": "none"}, "notes_on_the_results": {"notes": ["Every transition is moved up by 0.09 eV, which without the coupling would make the least direct gap 0.54 eV, as in HSE06. The coupling widens r²SCAN's least direct gap by 0.06 eV, to 0.50 eV, which the shift makes 0.59 eV. It narrows r²SCAN's band gap by 0.04 eV, and the same change turns the 0.40 eV in HSE06 into 0.36 eV.", "Some polarisation reaches 1 per μm at 0.63 eV, and at 0.84 eV all of them do, a spread of 0.21 eV. The first polarisation lies at 32° from c and the last at 47° from a, 89° apart.", "Up to 8 eV, the mean ε₂, smoothed by 0.1 eV, has peaks of 19 at 1.9 eV and 4.5 at 4.2 eV.", "Light of 589 nm lies above the direct gap, so the index there is the real part of a complex one, which we haven't tested and which can change fast with the wavelength. The mean index doesn't rise from 656 nm to 486, where it is 3.88 and 2.00, so it has no Abbe number.", "Sunlight (AM1.5G) offers 67.5 mA/cm² above the band gap of 0.36 eV, of which a film 500 nm thick on a mirror, with no reflection at its front, absorbs 59.3 by direct transitions. With only the radiative loss of a perfect absorber with that gap, a film's efficiency would be 6.5%.", "Without the coupling, by the same functional and shift, absorption would reach 1 per μm at 0.70 eV, which is 0.30 eV above its band gap of 0.40 eV; the spread between polarisations would be 0.33 eV; at 589 nm the absorption would be 71 per μm and the index 3.38; a film's efficiency would be 8.2%.", "The coupling could be strong enough here to have inverted the bands, which this crystal's symmetry wouldn't show. If it has, this isn't an ordinary insulator's spectrum.", "The onsets share the error of HSE06's gap. In our tests on 27 semiconductors to which it gave under 1 eV, HSE06 missed the measured gap by 0.2 eV on average."]}, "run_times": {"this_property": ["r²SCAN single point, 2 runs (8 atoms): 12 s (24 k-points) and 37 s (120 k-points) on 4 vCPUs (Intel Xeon).", "HSE06 single point with band energies (8 atoms, 40 k-points, bands at 5 k-points): 30 s on 16 vCPUs (Intel Xeon).", "r²SCAN+SOC single point with band energies (8 atoms, 40 k-points, with a search for the band edges over many further k-points): 25 s on 16 vCPUs (Intel Xeon).", "r²SCAN+SOC ground state and band symmetries (8 atoms, 4×4×4 k-mesh): 1.8 min on 16 vCPUs (Intel Xeon).", "r²SCAN+SOC single point with independent-particle optics (8 atoms, 96 k-points, 768-point k-mesh for the optics, 222 bands): 8.0 min on 16 vCPUs (Intel Xeon).", "r²SCAN single point with independent-particle optics (8 atoms, 96 k-points, 768-point k-mesh for the optics, 111 bands): 99 s on 16 vCPUs (Intel Xeon).", "r²SCAN single point with independent-particle optics (8 atoms, 90 k-points, 111 bands, k·p interpolation between the k-points): 2.6 min on 4 vCPUs (Intel Xeon).", "Together these used 3.5 vCPU-hours."]}}